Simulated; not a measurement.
{"formula": "C16H15N3O4", "space_group": "P-1", "property": "electric field gradients and quadrupole couplings", "method": {"name": "r²SCAN+rVV10", "program": "dft", "known_error": "In our tests on 74 crystals, 83 quadrupole couplings of various elements lay typically 10% from the measured ones, and within 25% four times in five, though small ones can be far off."}, "notes": ["The gradients are for atoms at rest. Vzz is the tensor's principal value of largest size. A coupling is the size of eQVzz/h, for the isotope's tabulated quadrupole moment Q (Stone, IAEA, INDC(NDS)-0833, 2021). A site's number counts its element's sites in the structure's order.", "Our tests had no ²H, and no ¹⁴N in a molecule. Where water or a CH₃, NH₃ or NH₄ group turns, a measured coupling is an average, and can be far smaller.", "The remaining notes are on the crystal's structure and ground state.", "In a crystal of molecules, the gap in r²SCAN+rVV10 was typically 35 to 45% narrower than by G₀W₀ in our tests."], "caution": "Some of these results are doubtful; see the notes after them.", "values": {"sites": {"C1": {"Vzz_1e21_V_per_m2": 3.35, "asymmetry": 0.21}, "C2": {"Vzz_1e21_V_per_m2": 3.13, "asymmetry": 0.06}, "C3": {"Vzz_1e21_V_per_m2": -2.81, "asymmetry": 0.84}, "C4": {"Vzz_1e21_V_per_m2": 3.06, "asymmetry": 0.13}, "C5": {"Vzz_1e21_V_per_m2": 0.82, "asymmetry": 0.93}, "C6": {"Vzz_1e21_V_per_m2": 3.54, "asymmetry": 0.24}, "C7": {"Vzz_1e21_V_per_m2": 2.48, "asymmetry": 0.27}, "C8": {"Vzz_1e21_V_per_m2": -0.89, "asymmetry": 0.9}, "C9": {"Vzz_1e21_V_per_m2": 3.02, "asymmetry": 0.11}, "C10": {"Vzz_1e21_V_per_m2": 2.34, "asymmetry": 0.26}, "C11": {"Vzz_1e21_V_per_m2": 3.67, "asymmetry": 0.62}, "C12": {"Vzz_1e21_V_per_m2": 2.39, "asymmetry": 0.35}, "C13": {"Vzz_1e21_V_per_m2": -2.98, "asymmetry": 0.13}, "C14": {"Vzz_1e21_V_per_m2": 3.59, "asymmetry": 0.52}, "C15": {"Vzz_1e21_V_per_m2": -3.16, "asymmetry": 0.38}, "C16": {"Vzz_1e21_V_per_m2": 2.68, "asymmetry": 0.22}, "H1": {"Vzz_1e21_V_per_m2": 2.72, "asymmetry": 0.04, "isotope": "2H", "quadrupole_coupling_size_MHz": 0.188, "highest_NQR_line_MHz": 0.143}, "H2": {"Vzz_1e21_V_per_m2": 2.86, "asymmetry": 0.04, "isotope": "2H", "quadrupole_coupling_size_MHz": 0.197, "highest_NQR_line_MHz": 0.15}, "H3": {"Vzz_1e21_V_per_m2": 2.89, "asymmetry": 0.06, "isotope": "2H", "quadrupole_coupling_size_MHz": 0.2, "highest_NQR_line_MHz": 0.153}, "H4": {"Vzz_1e21_V_per_m2": 2.7, "asymmetry": 0.04, "isotope": "2H", "quadrupole_coupling_size_MHz": 0.187, "highest_NQR_line_MHz": 0.142}, "H5": {"Vzz_1e21_V_per_m2": 2.68, "asymmetry": 0.02, "isotope": "2H", "quadrupole_coupling_size_MHz": 0.185, "highest_NQR_line_MHz": 0.14}, "H6": {"Vzz_1e21_V_per_m2": 2.93, "asymmetry": 0.04, "isotope": "2H", "quadrupole_coupling_size_MHz": 0.203, "highest_NQR_line_MHz": 0.154}, "H7": {"Vzz_1e21_V_per_m2": 2.76, "asymmetry": 0.06, "isotope": "2H", "quadrupole_coupling_size_MHz": 0.191, "highest_NQR_line_MHz": 0.146}, "H8": {"Vzz_1e21_V_per_m2": 2.89, "asymmetry": 0.06, "isotope": "2H", "quadrupole_coupling_size_MHz": 0.2, "highest_NQR_line_MHz": 0.153}, "H9": {"Vzz_1e21_V_per_m2": 2.69, "asymmetry": 0.02, "isotope": "2H", "quadrupole_coupling_size_MHz": 0.186, "highest_NQR_line_MHz": 0.14}, "H10": {"Vzz_1e21_V_per_m2": 2.9, "asymmetry": 0.09, "isotope": "2H", "quadrupole_coupling_size_MHz": 0.201, "highest_NQR_line_MHz": 0.155}, "H11": {"Vzz_1e21_V_per_m2": 2.91, "asymmetry": 0.05, "isotope": "2H", "quadrupole_coupling_size_MHz": 0.201, "highest_NQR_line_MHz": 0.153}, "H12": {"Vzz_1e21_V_per_m2": 3.09, "asymmetry": 0.21, "isotope": "2H", "quadrupole_coupling_size_MHz": 0.214, "highest_NQR_line_MHz": 0.172}, "H13": {"Vzz_1e21_V_per_m2": 2.93, "asymmetry": 0.06, "isotope": "2H", "quadrupole_coupling_size_MHz": 0.203, "highest_NQR_line_MHz": 0.155}, "H14": {"Vzz_1e21_V_per_m2": 3.23, "asymmetry": 0.21, "isotope": "2H", "quadrupole_coupling_size_MHz": 0.223, "highest_NQR_line_MHz": 0.179}, "H15": {"Vzz_1e21_V_per_m2": 2.98, "asymmetry": 0.06, "isotope": "2H", "quadrupole_coupling_size_MHz": 0.206, "highest_NQR_line_MHz": 0.157}, "O1": {"Vzz_1e21_V_per_m2": -15.3, "asymmetry": 0.22, "isotope": "17O", "quadrupole_coupling_size_MHz": 9.5, "highest_NQR_line_MHz": 2.82}, "O2": {"Vzz_1e21_V_per_m2": -22.3, "asymmetry": 0.66, "isotope": "17O", "quadrupole_coupling_size_MHz": 13.8, "highest_NQR_line_MHz": 3.86}, "O3": {"Vzz_1e21_V_per_m2": -14.8, "asymmetry": 0.35, "isotope": "17O", "quadrupole_coupling_size_MHz": 9.16, "highest_NQR_line_MHz": 2.69}, "O4": {"Vzz_1e21_V_per_m2": -21.8, "asymmetry": 0.72, "isotope": "17O", "quadrupole_coupling_size_MHz": 13.5, "highest_NQR_line_MHz": 3.75}, "N1": {"Vzz_1e21_V_per_m2": -2.3, "asymmetry": 0.18, "Vzz_axis": "at 61° to its shortest bond (to O)", "isotope": "14N", "quadrupole_coupling_size_MHz": 1.14, "highest_NQR_line_MHz": 0.903}, "N2": {"Vzz_1e21_V_per_m2": -6.64, "asymmetry": 0.39, "Vzz_axis": "at 87° to the line to its nearest atom, an H", "isotope": "14N", "quadrupole_coupling_size_MHz": 3.28, "highest_NQR_line_MHz": 2.78}, "N3": {"Vzz_1e21_V_per_m2": -7.26, "asymmetry": 0.29, "Vzz_axis": "at 89° to the line to its nearest atom, an H", "isotope": "14N", "quadrupole_coupling_size_MHz": 3.59, "highest_NQR_line_MHz": 2.95}}}, "structure": {"cell": {"a": 5.629, "b": 9.854, "c": 12.57, "alpha": 79.07, "beta": 81.37, "gamma": 84.55}, "sites": [["C", "2i", 0.0379, 0.1188, 0.2143], ["C", "2i", 0.0551, 0.7869, 0.1084], ["C", "2i", 0.0752, 0.245, 0.1451], ["C", "2i", 0.0747, 0.6682, 0.1874], ["C", "2i", 0.0886, 0.2121, 0.489], ["C", "2i", 0.0987, 0.6449, 0.8567], ["C", "2i", 0.1151, 0.3651, 0.7302], ["C", "2i", 0.1403, 0.6949, 0.496], ["C", "2i", 0.1578, 0.1289, 0.8881], ["C", "2i", 0.1757, 0.8962, 0.7167], ["C", "2i", 0.2799, 0.2794, 0.4032], ["C", "2i", 0.3132, 0.66, 0.7868], ["C", "2i", 0.3279, 0.28, 0.7273], ["C", "2i", 0.3311, 0.7669, 0.412], ["C", "2i", 0.3525, 0.7863, 0.716], ["C", "2i", 0.3501, 0.1622, 0.8071], ["H", "2i", 0.0506, 0.1132, 0.4706], ["H", "2i", 0.0686, 0.5484, 0.9124], ["H", "2i", 0.0982, 0.457, 0.6683], ["H", "2i", 0.1041, 0.5981, 0.4735], ["H", "2i", 0.1678, 0.189, 0.5656], ["H", "2i", 0.1749, 0.0344, 0.2141], ["H", "2i", 0.2051, 0.8115, 0.0447], ["H", "2i", 0.1787, 0.0368, 0.9495], ["H", "2i", 0.2164, 0.6675, 0.5732], ["H", "2i", 0.2104, 0.9937, 0.6628], ["H", "2i", 0.239, 0.6012, 0.1843], ["H", "2i", 0.4089, 0.0848, 0.3828], ["H", "2i", 0.4499, 0.5754, 0.7888], ["H", "2i", 0.4438, 0.5792, 0.3723], ["H", "2i", 0.4842, 0.9027, 0.1935], ["O", "2i", 0.297, 0.4055, 0.3817], ["O", "2i", 0.336, 0.3709, 0.0114], ["O", "2i", 0.3524, 0.8927, 0.3998], ["O", "2i", 0.4486, 0.1587, 0.0767], ["N", "2i", 0.3014, 0.2597, 0.0727], ["N", "2i", 0.4368, 0.1871, 0.3563], ["N", "2i", 0.4793, 0.6809, 0.356]], "relaxed_in": "r²SCAN+rVV10", "starting_structure": "a measured one from the Crystallography Open Database"}, "ground_state": {"method": "r²SCAN+rVV10", "program": "dft", "energy_above_hull_meV_per_atom": 259, "magnetic_order": "none"}, "notes_on_the_results": {"notes": ["By Löwdin's projections, N1's p orbital along the axis of Vzz holds 1.13 electrons, and the two across it 1.06 each on average; N2's p orbital along the axis of Vzz holds 1.57 electrons, and the two across it 1.24 each on average; N3's p orbital along the axis of Vzz holds 1.60 electrons, and the two across it 1.24 each on average. These counts move charge from anions to cations, so they compare only between sites with like neighbours, and to about 0.03 electron. In our tests such counts followed large changes of a gradient, but not always those of about 10%.", "Where the asymmetry is near 1, Vzz's sign and axis say little."]}, "run_times": {"this_property": ["r²SCAN+rVV10 single point with electric field gradients (76 atoms, 72 k-points): 56 s on 16 vCPUs (Intel Xeon).", "r²SCAN+rVV10 single point (76 atoms, 72 k-points): 74 s on 16 vCPUs (Intel Xeon).", "Together these used 35 vCPU-minutes."]}}